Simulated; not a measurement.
{"formula": "MgGa2F6", "space_group": "C2/c", "property": "relaxed structure and formation energy", "method": {"name": "r²SCAN", "program": "dft", "known_error": "On oxides and halides in our tests, it missed measured formation enthalpies by 0.07 eV per atom and volumes by 1% on average. Its competing phases and elements may have used any of our builds. Put on one zero, their energies agreed within 0.13 meV per atom in nine of ten, but about one magnetic run in fifty ended in another state."}, "notes": ["The hull is built from a list of measured and predicted phases of these elements, in the same method. Most of those were relaxed by a learned potential and then loosely by DFT, which in a few left the potential's cell as it was.", "A label such as F1 counts that element's sites, in the structure's order.", "The formation energy is relative to hcp Mg, α-Ga and F₂ molecules.", "Our list of phases has no other structure of this formula, so none was compared.", "The gap of a halide in r²SCAN is typically 25 to 35% too narrow, by our tests."], "structure": {"cell": {"a": 14.143, "b": 8.309, "c": 4.735, "beta": 107.28}, "sites": [["Mg", "4e", 0, 0.121, 0.25], ["Ga", "8f", 0.1977, 0.151, 0.8464], ["F", "8f", 0.0816, 0.0764, 0.9839], ["F", "8f", 0.095, 0.2447, 0.5397], ["F", "8f", 0.2571, 0.4413, 0.4581]], "relaxed_in": "r²SCAN", "before_relaxation": {"source": "a calculated one from the Alexandria database", "space_group": "C2/c", "cell": {"a": 14.049, "b": 8.439, "c": 4.907, "beta": 109.92}, "sites": [["Mg", "4e", 0, 0.1181, 0.25], ["Ga", "8f", 0.2006, 0.1467, 0.8522], ["F", "8f", 0.0835, 0.0741, 0.995], ["F", "8f", 0.0938, 0.2445, 0.5454], ["F", "8f", 0.2495, 0.4424, 0.4365]]}}, "values": {"formation_energy_eV_per_atom": -2.905, "energy_above_hull_meV_per_atom": 94, "cohesive_energy_eV_per_atom": 4.31, "band_gap_eV": 4.65, "gap_is_direct": false, "least_direct_gap_eV": 4.67, "density_g_per_cm3": 3.47, "volume_Å3_per_atom": 14.76, "magnetic_order": "none", "dimensions_of_bonding": 3, "is_polar": false, "nearest_neighbours_Å": {"Ga–F": 1.89, "Mg–F": 1.91}, "neighbours": {"Mg": "6 F (2 at 1.91, 2 at 1.98 and 2 at 2.12 Å) [MgF₆ octahedron, uneven bonds, angles 79 to 115°]", "Ga": "4 F at 1.89 to 2.03 Å and 1 Ga at 2.39 Å [GaF₄, all to one side, with angles of 76 to 142°]", "F1": "2 Mg at 1.98 and 2.12 Å and 1 Ga at 2.03 Å", "F2": "1 Ga at 1.89 Å and 1 Mg at 1.91 Å", "F3": "2 Ga at 1.90 and 1.99 Å (125° apart)"}, "shortest_distances_of_other_pairs_Å": {"Mg–Mg": 3.11, "Mg–Ga": 3.34}, "lowest_mixture_of_other_formulas": [{"formula": "GaF3", "space_group": "R-3c", "share_of_atoms": 0.593, "formation_energy_eV_per_atom": -2.903, "structure_is_from": "the Materials Project"}, {"formula": "MgF2", "space_group": "P4_2/mnm", "share_of_atoms": 0.333, "formation_energy_eV_per_atom": -3.835, "structure_is_from": "the Materials Project"}, {"formula": "Ga", "share_of_atoms": 0.074}], "energy_above_that_mixture_meV_per_atom": 94}, "notes_on_the_results": {"notes": ["DFT reaches this structure both by itself and after a learned potential has taken the relaxation's first steps. No distortion of lower symmetry was looked for, except any that an order of spins or orbitals brings, so the crystal may be unstable against one.", "Through its 6 F, Mg shares edges with 2 Mg, and corners with 6 Ga. Through its 4 F, Ga shares corners with 3 Mg and 2 Ga (Ga–F–Ga 125°).", "No moments survive from a start with parallel spins.", "The band gap is indirect, from Γ to the zone-boundary point k = (1, 0, 0). The least direct gap lies at the zone-boundary point k = (1, 0, 0). Here k is in the reciprocal axes of the conventional cell."]}, "run_times": {"relaxation_and_ground_state": ["The learned potential PET-MAD, first guess at the structure, which DFT may not use (18 atoms): 18 s on 4 vCPUs (AMD EPYC).", "r²SCAN single point, 2 runs (18 atoms, spin-polarised): 18 s (45 k-points) and 19 s (36 k-points) on 4 vCPUs (AMD EPYC).", "r²SCAN single point (18 atoms, 144 k-points): 11 s on 16 vCPUs (AMD EPYC).", "r²SCAN relaxation (18 atoms, 45 k-points, 7 steps): 9 s on 16 vCPUs (AMD EPYC).", "r²SCAN relaxation (18 atoms, 24 k-points, 5 steps): 14 s on 4 vCPUs (AMD EPYC).", "r²SCAN single point with band energies (18 atoms, 36 k-points, bands at 90 k-points): 12 s on 16 vCPUs (AMD EPYC).", "r²SCAN single point with band energies, 2 runs (18 atoms, 36 k-points): 14 s (bands at 31 k-points) and 15 s (bands at 24 k-points) on 4 vCPUs (AMD EPYC).", "Together these used 15 vCPU-minutes."]}}